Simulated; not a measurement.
{"formula": "Cs2Hg2PdCl8", "space_group": "C2/m", "property": "orbital make-up of the electronic states", "method": {"name": "r²SCAN+rVV10, with Löwdin's projections of the states", "program": "our DFT code", "known_error": "In our tests on 61 crystals, our DFT code and VASP agreed within 0.05 eV on a centre and 1 point on a share nine times in ten, but another choice of orbitals often changes a share by 10 to 60% of itself, and typically moves a centre by 0.1 eV, or by 0.3 for an early metal's d and 0.7 for a metal's p."}, "notes": ["Our DFT code projects the states on free atoms' orbitals, made orthogonal by Löwdin's method, and our own script averages over energy, so counts and shares are approximate.", "A shell's centre is the mean energy of the middle 80% of its filled states, over all its element's atoms, and its marks are the means around their 10% and 90% points. Its count includes its share of the bonds, so a formally empty shell has one too.", "Energies are from the valence-band top, and states are counted down to −12 eV, or −17 for Cs 5p, Hg 5d and Cl 3p. A shell may have gaps between its marks, so its centre is a mean and needn't be a level. Weight in a distant band can pull a mark far out, and the centre too.", "The shares of the highest filled and the lowest empty state are means over any states that are degenerate with them. Those within 0.3 eV can differ, since a flatter band nearby can outweigh that state.", "The rest of the states lies in shells that aren't named, such as most elements' outer s, or in no orbital, as between the atoms. Most metals' empty p shells aren't projected on, so their neighbours' counts and shares take in part of that weight.", "The empty d shell of Cs isn't projected on, so the other atoms' shares take in part of that weight.", "These states are calculated without spin–orbit coupling, which would split Cs 5p and Hg 5d.", "The remaining notes are on the crystal's structure and ground state.", "In our tests on compounds of Rh, Ir, Pd, Pt or Au with oxygen or a halogen, the gap in r²SCAN+rVV10 was typically 30 to 50% narrower than HSE06's, which may itself be too wide."], "values": {"filled_shells": {"Cs 5p": {"electrons_per_atom": 6.0, "centre_eV": -6.56, "lower_mark_eV": -6.8, "upper_mark_eV": -5.8}, "Hg 5d": {"electrons_per_atom": 9.9, "centre_eV": -6.06, "lower_mark_eV": -6.9, "upper_mark_eV": -4.6}, "Pd 4d": {"electrons_per_atom": 8.8, "centre_eV": -1.33, "lower_mark_eV": -4.1, "upper_mark_eV": -0.1}, "Cl 3p": {"electrons_per_atom": 5.5, "centre_eV": -2.3, "lower_mark_eV": -4.5, "upper_mark_eV": -0.9}}, "shares_within_0.3_eV_of_the_valence_band_top_percent": {"Pd 4d": 61, "Cl 3p": 34, "Hg 5d": 1, "the rest": 4}, "shares_within_0.3_eV_of_the_conduction_band_bottom_percent": {"Cl 3p": 48, "Pd 4d": 44, "the rest": 8}, "shares_of_the_highest_filled_state_percent": {"Pd 4d": 59, "Cl 3p": 32, "Hg 5d": 2, "the rest": 6}, "shares_of_the_lowest_empty_state_percent": {"Cl 3p": 46, "Pd 4d": 44, "the rest": 10}}, "structure": {"cell": {"a": 11.91, "b": 6.831, "c": 9.917, "beta": 111.79}, "sites": [["Cs", "4i", 0.39, 0, 0.1705], ["Hg", "4i", 0.1303, 0, 0.4008], ["Pd", "2a", 0, 0, 0], ["Cl", "4i", 0.0823, 0, 0.692], ["Cl", "4i", 0.3418, 0, 0.5085], ["Cl", "8j", 0.1275, 0.2375, 0.1434]], "relaxed_in": "r²SCAN+rVV10", "starting_structure": "a calculated one, made by putting other elements into a structure from the Materials Project or the Crystallography Open Database and relaxing it with the learned potential PET-OMat"}, "ground_state": {"method": "r²SCAN+rVV10", "program": "our DFT code", "energy_above_hull_meV_per_atom": 0, "magnetic_order": "none"}, "notes_on_the_results": {"notes": ["The highest energy at which Cs 5p holds most of the states is −6.39 eV, and the next band begins 0.05 eV above that."]}, "run_times": {"this_property": ["Our DFT code, r²SCAN+rVV10 single point with density of states (13 atoms, 75 k-points, 600-point k-mesh for the density of states): 51 s on 16 vCPUs (Intel Xeon)."]}}